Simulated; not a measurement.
{"formula": "Y2Si2O7", "space_group": "C2/m", "property": "Seebeck coefficient against doping and temperature", "of": {"carriers": "electrons"}, "method": {"name": "Boltzmann equation at a constant relaxation time, on r²SCAN's bands with spin–orbit coupling", "program": "The DFT code and BoltzTraP2 26.3.1", "known_error": "In our only tests with gaps over 1 eV in r²SCAN, on three oxides and TiCoSb, whose gaps reach 2.2 eV, it fell short of all 14 measured coefficients, typically by a third."}, "notes": ["BoltzTraP2 interpolated the bands from 174 k-points that symmetry leaves distinct, and misses further points near the edges by about 1 meV.", "Each mass is that of one parabolic band with as many electrons and the same conductivity or Seebeck coefficient.", "The values without an axis are for grains of all orientations side by side. In so low a symmetry the axes are the conductivity's principal ones, which are found anew at each doping and temperature.", "While one sign of carrier conducts, the coefficient depends on how the relaxation time changes with energy, and not on its length. The second set of values has scattering in proportion to the density of states, which in doped crystals missed measurements by more, nearly always falling short, and sometimes had the wrong sign.", "Doping only moves the Fermi level in the static crystal's bands, which is crude at 10²¹ per cm³. Phonon drag and polarons are left out, and whether the crystal can be so doped or so heated isn't calculated.", "The remaining notes are on the crystal's structure and ground state.", "The gap in r²SCAN is typically 20 to 30% too narrow, by our tests."], "values": {"net_doping_per_cm3": [1e+18, 1e+19, 1e+20, 1e+21], "seebeck_coefficient_microvolt_per_K": {"300 K": [-418, -226, -76, -32], "600 K": [-510, -314, -138, -57], "900 K": [-571, -374, -192, -81]}, "seebeck_coefficient_with_scattering_by_density_of_states_microvolt_per_K": {"300 K": [-367, -181, -47, 9], "600 K": [-456, -261, -90, 20], "900 K": [-506, -309, -123, 14]}, "seebeck_coefficient_by_axis_microvolt_per_K": {"best conducting": {"300 K": [-418, -227, -77, -38], "600 K": [-512, -317, -142, -71], "900 K": [-578, -382, -201, -101]}, "second": {"300 K": [-418, -226, -76, -32], "600 K": [-510, -314, -138, -55], "900 K": [-570, -373, -190, -73]}, "third": {"300 K": [-417, -225, -75, -21], "600 K": [-507, -311, -134, -36], "900 K": [-563, -366, -181, -54]}}, "conductivity_over_relaxation_time_1e18_per_ohm_m_s": {"300 K": [0.049, 0.49, 4.6, 31], "600 K": [0.047, 0.47, 4.4, 29], "900 K": [0.043, 0.43, 4.1, 27]}, "conductivity_over_relaxation_time_by_axis_1e18_per_ohm_m_s": {"best conducting": {"300 K": [0.053, 0.53, 5.1, 38], "600 K": [0.051, 0.51, 4.9, 37], "900 K": [0.048, 0.48, 4.6, 36]}, "second": {"300 K": [0.049, 0.49, 4.6, 30], "600 K": [0.047, 0.46, 4.4, 28], "900 K": [0.043, 0.43, 4.0, 26]}, "third": {"300 K": [0.046, 0.45, 4.2, 24], "600 K": [0.043, 0.43, 4.0, 22], "900 K": [0.039, 0.38, 3.6, 20]}}, "fermi_level_above_the_conduction_band_bottom_eV": {"300 K": [-0.06, 0.01, 0.13, 0.45], "600 K": [-0.18, -0.05, 0.11, 0.44], "900 K": [-0.32, -0.14, 0.08, 0.41]}, "conductivity_mass_in_electron_masses": {"300 K": [0.57, 0.57, 0.61, 0.92], "600 K": [0.6, 0.6, 0.63, 0.96], "900 K": [0.65, 0.65, 0.69, 1.0]}, "seebeck_mass_in_electron_masses": {"300 K": [0.56, 0.56, 0.57, 1.1], "600 K": [0.57, 0.57, 0.59, 0.97], "900 K": [0.61, 0.61, 0.64, 0.94]}, "highest_power_factor_over_relaxation_time_1e10_W_per_m_K2_s": {"300 K": 3.1, "600 K": 9.8, "900 K": 18}, "doping_at_that_power_factor_per_cm3": {"300 K": 9e+20, "600 K": 8e+20, "900 K": 7e+20}, "seebeck_coefficient_at_that_power_factor_microvolt_per_K": {"300 K": -34, "600 K": -62, "900 K": -95}, "with_a_coefficient_of_at_least_100_microvolt_per_K": {"highest_power_factor_over_relaxation_time_1e10_W_per_m_K2_s": {"300 K": 3.1, "600 K": 8.6, "900 K": 18}, "doping_at_that_power_factor_per_cm3": {"300 K": 4e+19, "600 K": 1e+20, "900 K": 6e+20}, "seebeck_coefficient_at_that_power_factor_microvolt_per_K": {"300 K": -131, "600 K": -127, "900 K": -101}}, "gap_of_these_bands_eV": 5.46}, "structure": {"cell": {"a": 6.884, "b": 8.992, "c": 4.733, "beta": 101.81}, "sites": [["Y", "4g", 0, 0.3066, 0], ["Si", "4i", 0.2178, 0, 0.4127], ["O", "2c", 0, 0, 0.5], ["O", "4i", 0.3798, 0, 0.7143], ["O", "8j", 0.2357, 0.1489, 0.2224]], "relaxed_in": "r²SCAN", "starting_structure": "a measured one from the Crystallography Open Database"}, "ground_state": {"method": "r²SCAN", "program": "dft", "energy_above_hull_meV_per_atom": 0, "magnetic_order": "none"}, "notes_on_the_results": {"notes": ["The bands have a gap of 5.46 eV, against a gap of 5.45 eV without spin–orbit coupling.", "Within 0.3 eV of their bottom, the conduction bands have minima at Γ (one valley).", "The highest power factor is sought among the dopings of 10¹⁷ to 10²¹ per cm³ that give the coefficient the carriers' own sign, and leave the Fermi level within 0.5 eV of the gap. At 300, 600 and 900 K its coefficient is under 100 μV/K in size, so the carriers' own conduction of heat would leave a poor thermoelectric."]}, "run_times": {"this_property": ["r²SCAN+SOC single point with band energies, 3 runs (11 atoms, 75 k-points): from 16 s (bands at 34 k-points) to 56 s (bands at 89 k-points) on 16 vCPUs, summing to 1.7 min.", "BoltzTraP2, band interpolation and Boltzmann transport (11 atoms, 11 bands, 174 irreducible k-points): 10 s on 4 vCPUs (AMD EPYC).", "BoltzTraP2, band interpolation and search for valleys (11 atoms, 11 bands, 174 irreducible k-points): 5 s on 4 vCPUs (AMD EPYC).", "Together these used 28 vCPU-minutes."]}}